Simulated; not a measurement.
{"material": "amorphous AlN", "defect": "interstitial Co", "method": "These results are calculated by density functional theory, in the hybrid HSE06 unless a key names another functional. The film is modelled by 6 periodic cells, with no surface, which were chosen from 12 for a low energy and a wide gap. First the learned potential PET-MAD-S 1.6 quenched them from the melt at about 100 K/ps, with springs to keep hot anions from pairing. r²SCAN then aged each by keeping whichever of over 100 local disturbances lowered it, and r²SCAN+rVV10 relaxed it to zero stress. Plain r²SCAN then relaxed its atoms once more. Each site is a random hollow of a cell. The film only relaxes about the defect, and isn't melted or annealed with it, so an impurity that was there during growth may be bonded otherwise. The search can move the defect by a bond or more, and to another place at each charge. Our plane-wave PAW DFT code relaxed each charge at fixed volume and spin, first in r²SCAN (500 eV) from distorted starts and from the neighbouring charges' structures, and then in HSE06 (450 eV) from the best of those, at the k-point (¼, ¼, ¼), with Γ too for the band edges. Spin–orbit coupling and zero-point motion are left out. Charged cells have Kumagai and Oba's correction, and vertical levels that of Gake et al., both in our own code, with the film's dielectric constants from perturbation theory in r²SCAN, at Γ in one to three of its cells.", "known_error": "In our tests, mostly on vacancies, H and main-group guests in oxides and nitrides, a site's thermodynamic level in HSE06 moved by 0.05 eV in VASP at the same structures (root mean square), by 0.2 in a cell four times as large, and by 0.2 with 60% more starts, which moved a mean of six sites by 0.1. Most hardly moved, and a few by 1 eV or more. Those starts moved HSE06's vertical levels by 0.4 eV, and formation energies in both HSE06 and r²SCAN by 0.2, apart from two sites in Si₃N₄. Where we compared them, HSE06's gaps of such cells lay from about 1.5 eV under measured ones (SiO₂ and AlN) to about 1 over (Nb₂O₅), so whether a level near an edge is in a real film's gap isn't settled.", "check_against_measurements": "We found no measured level of an identified defect in an amorphous nitride. In HSE06, eleven vertical levels in amorphous oxides were 0.9 eV from measured absorption, photoemission and detrapping energies (root mean square), which misses our bar of 0.6, though an absorption also has the attraction that these leave out. The error in a change was 1.2 eV, against 2.1 for predicting none. HSE06's thermodynamic levels in two silicate glasses failed against redox potentials in melts: under 80% of pairs were in order, and changes were worse than predicting none. A melt compensates each charge and these cells don't, and the errors follow the defect's charge, by about 1 eV for each unit.", "definitions": "A level is the Fermi level at which two relaxed charges are equal in energy, whatever barrier lies between them. A vertical level keeps the atoms of its first charge, and has no attraction between electron and hole. Each method's edges are its own highest filled and lowest empty levels of the same cell with nothing added. They can be tail states, and they and the film's own traps can lie on the miscoordinated atoms that a fast quench leaves. U is the level at which a charge gains an electron less that at which it loses one. It is given only at sites where every carrier is on or beside the defect, and the spin on the Co changes in both steps with no bond between anions made or broken, so its mean needn't be the difference of the mean levels. A carrier counts as spread if under about half of it lies in a sphere of 15 atoms' volume. So small a cell can't hold a shallow, hydrogen-like state. A state with no unpaired electron is spin-restricted. Each method has its own state of each charge, which is the lowest that it found, except that one with a spread carrier has to be 0.7 eV lower to count, and one with a carrier trapped elsewhere 0.5 eV. Charges that weren't tried can be lower, as the film itself can trap further carriers. A bond is any contact within 0.45 Å of the covalent radii's sum that no third atom bridges at over 80°. Formation energies have the Fermi level at the method's own valence edge, and exchange atoms with fcc Co. They leave out what the glass itself gained, where undoing the defect shows a gain. If the Co held all the change, its formal valence would be the charge. An atom's spin or share is that in its Voronoi cell.", "charges_tried": ["+3", "+2", "+1", "0"], "charges_left_out_as_too_large_for_the_cell": ["+4"], "site": "5 of 6", "place_angstrom": [5.1, 8.21, 6.62], "the_host_cells_atoms_by_number_of_bonds_in_r2scan": {"Al": {"3": 2, "4": 50, "5": 2}, "N": {"3": 3, "4": 48, "5": 3}}, "structure_before_relaxing_made_from_the_r2scan_host": {"lattice_angstrom": [[10.479, -0.015, 0.032], [-0.015, 10.631, 0.062], [0.032, 0.062, 10.522]], "positions_angstrom": {"Al1": [3.15, 1.69, 5.89], "Al2": [1.75, 6.84, 5.74], "Al3": [10.29, 4.78, 3.6], "Al4": [6.52, 10.63, 10.24], "Al5": [8.08, 7.09, 2.48], "Al6": [2.25, 2.77, 8.8], "Al7": [0.48, 4.71, 6.62], "Al8": [5.97, 8.87, 3.47], "Al9": [9.98, 8.97, 7.02], "Al10": [8.47, 1.55, 9.95], "Al11": [3.83, 9.45, 5.52], "Al12": [2.97, 8.74, 2.9], "Al13": [4.85, 1.46, 7.86], "Al14": [4.55, 6.6, 1.9], "Al15": [8.0, 0.51, 7.07], "Al16": [7.97, 5.59, 5.41], "Al17": [8.32, 9.63, 1.28], "Al18": [0.63, 9.84, 2.33], "Al19": [9.01, 6.24, 8.34], "Al20": [2.17, 10.35, 8.19], "Al21": [5.87, 0.84, 5.16], "Al22": [10.29, 8.22, 10.36], "Al23": [2.81, 4.69, 3.76], "Al24": [1.4, 5.69, 9.27], "Al25": [7.61, 2.98, 6.95], "Al26": [4.69, 9.55, 8.3], "Al27": [9.5, 5.53, 0.59], "Al28": [3.67, 4.59, 6.86], "Al29": [9.61, 3.19, 1.52], "Al30": [6.46, 1.45, 2.33], "Al31": [1.29, 6.65, 1.68], "Al32": [5.45, 3.51, 4.5], "Al33": [6.77, 8.62, 6.18], "Al34": [7.8, 8.93, 8.92], "Al35": [0.27, 1.67, 6.6], "Al36": [8.44, 10.18, 4.32], "Al37": [1.11, 10.14, 5.19], "Al38": [10.3, 7.6, 4.13], "Al39": [8.29, 2.49, 4.54], "Al40": [2.15, 4.25, 1.29], "Al41": [4.29, 5.2, 9.83], "Al42": [3.2, 1.28, 3.08], "Al43": [3.3, 7.14, 7.7], "Al44": [6.4, 7.1, 0.09], "Al45": [0.46, 1.57, 3.57], "Al46": [6.67, 4.56, 1.71], "Al47": [0.76, 0.87, 0.32], "Al48": [4.6, 3.0, 1.59], "Al49": [9.87, 3.48, 9.01], "Al50": [4.78, 6.69, 4.98], "Al51": [6.12, 6.61, 7.74], "Al52": [3.08, 8.1, 10.41], "Al53": [7.17, 4.3, 9.81], "Al54": [3.65, 0.27, 0.32], "N55": [0.52, 8.19, 5.66], "N56": [8.35, 9.56, 6.15], "N57": [5.46, 4.02, 0.19], "N58": [6.38, 1.46, 6.85], "N59": [1.44, 0.96, 2.08], "N60": [7.03, 8.83, 0.12], "N61": [2.55, 4.32, 9.96], "N62": [4.51, 6.86, 0.05], "N63": [4.45, 1.88, 4.63], "N64": [1.21, 5.18, 4.79], "N65": [0.7, 3.12, 7.72], "N66": [4.61, 1.12, 1.71], "N67": [10.1, 2.3, 10.51], "N68": [3.46, 7.63, 5.92], "N69": [1.12, 8.05, 2.85], "N70": [10.17, 9.85, 0.72], "N71": [7.52, 0.82, 0.94], "N72": [9.23, 7.23, 1.07], "N73": [8.23, 4.23, 0.87], "N74": [10.2, 10.42, 3.93], "N75": [2.76, 10.07, 4.18], "N76": [8.03, 3.07, 8.78], "N77": [2.99, 3.21, 2.56], "N78": [7.16, 3.85, 5.32], "N79": [7.3, 1.01, 3.95], "N80": [6.04, 3.28, 2.76], "N81": [4.96, 0.36, 9.4], "N82": [1.91, 5.82, 7.39], "N83": [6.17, 8.52, 7.93], "N84": [3.09, 8.7, 8.66], "N85": [1.46, 1.66, 5.15], "N86": [6.47, 6.35, 1.88], "N87": [8.98, 1.88, 6.21], "N88": [9.02, 6.21, 3.88], "N89": [6.53, 6.78, 5.82], "N90": [3.71, 0.08, 6.93], "N91": [3.1, 9.31, 1.16], "N92": [3.58, 2.82, 7.44], "N93": [2.9, 5.79, 2.19], "N94": [2.22, 0.99, 9.6], "N95": [9.24, 5.37, 6.74], "N96": [5.63, 9.62, 5.1], "N97": [1.43, 7.2, 10.4], "N98": [7.24, 6.08, 9.14], "N99": [9.44, 8.08, 8.59], "N100": [7.76, 8.91, 3.01], "N101": [4.2, 4.88, 5.02], "N102": [8.02, 0.14, 8.86], "N103": [0.66, 10.47, 7.12], "N104": [4.56, 7.74, 3.34], "N105": [0.38, 4.84, 1.72], "N106": [4.53, 5.74, 8.02], "N107": [10.12, 5.24, 9.42], "N108": [9.69, 2.97, 3.39], "Co109": [5.1, 8.21, 6.62]}}, "gap_in_hse06_ev": 3.39, "gap_in_r2scan_ev": 2.66, "levels": [{"charges": "+3/+2", "above_valence_edge_in_hse06_ev": -0.33, "below_conduction_edge_in_hse06_ev": 3.72, "above_valence_edge_in_r2scan_ev": -0.55, "notes_on_hse06": ["Here it lies below the valence edge, so charge +3 is at best metastable."]}, {"charges": "+2/+1", "above_valence_edge_in_hse06_ev": 1.48, "below_conduction_edge_in_hse06_ev": 1.91, "above_valence_edge_in_r2scan_ev": 0.74}, {"charges": "+1/0", "above_valence_edge_in_hse06_ev": 2.76, "below_conduction_edge_in_hse06_ev": 0.63, "above_valence_edge_in_r2scan_ev": 2.14, "notes_on_hse06": ["Here a carrier lies mainly on the film's atoms beyond the defect's first neighbours at charge 0, in a trap that the film has anyway or that the defect made."]}], "vertical_levels": [{"from_charge": "+3", "to_charge": "+2", "above_valence_edge_in_hse06_ev": 0.37, "below_conduction_edge_in_hse06_ev": 3.02}, {"from_charge": "+2", "to_charge": "+1", "above_valence_edge_in_hse06_ev": 2.36, "below_conduction_edge_in_hse06_ev": 1.03}, {"from_charge": "+1", "to_charge": "+2", "above_valence_edge_in_hse06_ev": 0.66, "below_conduction_edge_in_hse06_ev": 2.73}], "u_by_charge_in_hse06_ev": {"+2": 1.81}, "states_in_hse06": [{"charge": "+3", "unpaired_electrons": 4, "carriers": "on or beside the defect", "formation_energy_in_r2scan_ev": 1.83, "correction_included_in_hse06_ev": 2.06, "bonds_of_the_added_Co": "N at 1.85, N at 1.93, N at 1.99, N at 1.99, Al at 2.83 Å", "atoms_with_most_spin": [{"atom": "Co109", "spin": 2.94}, {"atom": "N83", "spin": 0.23, "from_the_added_atom_angstrom": 1.8, "bonds": "Co at 1.85, Al at 1.87, Al at 1.89, Al at 1.92 Å"}, {"atom": "N84", "spin": 0.23, "from_the_added_atom_angstrom": 1.9, "bonds": "Al at 1.83, Al at 1.86, Co at 1.93, Al at 1.94 Å"}, {"atom": "N81", "spin": 0.18, "from_the_added_atom_angstrom": 2.0, "bonds": "Al at 1.79, Al at 1.93, Al at 1.94, Co at 1.99 Å"}], "other_minima": [{"uncorrected_energy_over_this_in_hse06_ev": 0.25, "unpaired_electrons": 2}], "unpaired_electrons_tried_in_either_method": [0, 2, 4], "starts": {"HSE06": 2, "r²SCAN": 24}, "largest_force_ev_per_angstrom": 0.041, "relaxed_positions_of_atoms_that_moved_over_0.15_angstrom": {"Al4": [6.55, 10.82, 10.13], "Al17": [8.22, 9.76, 1.33], "Al26": [5.07, 8.72, 10.83], "Al44": [7.15, 6.95, 0.21], "Al52": [2.81, 8.07, 10.35], "Al54": [3.56, 0.41, 0.32], "N60": [6.85, 8.89, 0.14], "N72": [8.9, 7.17, 0.9], "N91": [3.43, 9.27, 1.04], "N97": [1.26, 7.17, 10.46], "Co109": [4.63, 9.48, 8.14]}}, {"charge": "+2", "unpaired_electrons": 3, "carriers": "on or beside the defect", "lowest_of_the_charges_tried_at_fermi_levels": "below 1.48 eV", "formation_energy_in_r2scan_ev": 1.29, "correction_included_in_hse06_ev": 0.99, "bonds_of_the_added_Co": "N at 1.90, N at 2.02, N at 2.02, N at 2.07, Al at 2.60 Å", "atoms_with_most_spin": [{"atom": "Co109", "spin": 2.54}], "other_minima": [{"uncorrected_energy_over_this_in_hse06_ev": 0.67, "unpaired_electrons": 1}], "unpaired_electrons_tried_in_either_method": [1, 3], "starts": {"HSE06": 2, "r²SCAN": 19}, "largest_force_ev_per_angstrom": 0.021, "relaxed_positions_of_atoms_that_moved_over_0.15_angstrom": {"Al4": [6.57, 10.83, 10.12], "Al17": [8.22, 9.75, 1.33], "Al26": [5.03, 8.8, 10.63], "Al38": [10.41, 7.48, 4.16], "Al44": [7.12, 6.97, 0.2], "Al52": [2.78, 8.07, 10.34], "Al54": [3.57, 0.41, 0.32], "N60": [6.86, 8.9, 0.13], "N62": [4.41, 6.98, 0.03], "N72": [8.89, 7.18, 0.9], "N84": [2.88, 8.67, 8.63], "N91": [3.42, 9.26, 1.03], "N97": [1.25, 7.16, 10.48], "Co109": [4.67, 9.46, 8.14]}}, {"charge": "+1", "unpaired_electrons": 2, "carriers": "on or beside the defect", "lowest_of_the_charges_tried_at_fermi_levels": "above 1.48 eV and below 2.76 eV", "formation_energy_in_r2scan_ev": 2.02, "correction_included_in_hse06_ev": 0.29, "bonds_of_the_added_Co": "N at 1.89, N at 2.12, N at 2.12, N at 2.20, Al at 2.34 Å", "atoms_with_most_spin": [{"atom": "Co109", "spin": 1.89}], "other_minima": [{"uncorrected_energy_over_this_in_hse06_ev": 0.32, "unpaired_electrons": 2}], "unpaired_electrons_tried_in_either_method": [0, 2, 4], "starts": {"HSE06": 2, "r²SCAN": 16}, "largest_force_ev_per_angstrom": 0.02, "relaxed_positions_of_atoms_that_moved_over_0.15_angstrom": {"Al4": [6.56, 10.83, 10.11], "Al13": [4.78, 1.32, 7.84], "Al17": [8.2, 9.74, 1.31], "Al26": [5.01, 8.77, 10.41], "Al38": [10.46, 7.4, 4.19], "Al44": [7.12, 6.98, 0.2], "Al52": [2.75, 8.08, 10.34], "N60": [6.85, 8.89, 0.11], "N62": [4.37, 6.94, 0.02], "N72": [8.89, 7.18, 0.9], "N83": [6.32, 8.41, 7.93], "N84": [2.79, 8.66, 8.64], "N90": [3.58, 0.14, 6.87], "N91": [3.45, 9.25, 1.01], "N97": [1.23, 7.14, 10.5], "Co109": [4.73, 9.39, 8.18]}}, {"charge": "0", "unpaired_electrons": 1, "carriers": "some trapped elsewhere in the film", "lowest_of_the_charges_tried_at_fermi_levels": "above 2.76 eV", "formation_energy_in_r2scan_ev": 4.17, "bonds_of_the_added_Co": "N at 1.88, N at 2.11, N at 2.12, N at 2.24, Al at 2.39 Å", "atoms_with_most_spin": [{"atom": "Co109", "spin": 1.9}, {"atom": "Al8", "spin": -0.44, "from_the_added_atom_angstrom": 5.0, "bonds": "N at 1.86, N at 1.88, N at 1.95 Å"}], "other_minima": [{"uncorrected_energy_over_this_in_hse06_ev": 0.3, "unpaired_electrons": 1}], "unpaired_electrons_tried_in_either_method": [1, 3], "starts": {"HSE06": 3, "r²SCAN": 16}, "largest_force_ev_per_angstrom": 0.021, "relaxed_positions_of_atoms_that_moved_over_0.15_angstrom": {"Al4": [6.56, 10.81, 10.11], "Al8": [5.9, 9.1, 3.35], "Al13": [4.78, 1.31, 7.84], "Al17": [8.19, 9.74, 1.35], "Al26": [5.01, 8.79, 10.51], "Al44": [7.12, 6.97, 0.21], "Al52": [2.75, 8.08, 10.32], "Al54": [3.57, 0.42, 0.29], "N60": [6.87, 8.88, 0.11], "N62": [4.37, 6.96, 0.05], "N72": [8.89, 7.17, 0.9], "N83": [6.33, 8.42, 7.92], "N84": [2.77, 8.66, 8.62], "N90": [3.57, 0.14, 6.86], "N91": [3.39, 9.27, 0.99], "N97": [1.23, 7.14, 10.51], "Co109": [4.73, 9.36, 8.21]}}]}